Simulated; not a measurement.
{"formula": "Ba3Ag2Te4", "space_group": "C2/m", "property": "spin–orbit splittings at the band edges", "method": {"name": "r²SCAN with spin–orbit coupling", "program": "dft", "known_error": "In our tests on 11 semiconductors with no atom heavier than tellurium, r²SCAN's split-off energies were typically 5% under the measured ones (in Carrier and Wei, arXiv:cond-mat/0403409), while its gaps are usually too narrow, and its spin splittings have had only one test against measurement (Sakano et al., arXiv:1205.3005)."}, "notes": ["The bands, and so the gap, were made self-consistent with spin–orbit coupling, with no atom moved.", "The crystal has an inversion, which with time reversal keeps every level twofold, so no band's spins are split.", "Coordinates of k are in the reciprocal axes of the conventional cell.", "The remaining notes are on the crystal's structure and ground state.", "r²SCAN+rVV10 puts Cu's and Ag's filled d levels too high, so such a compound's gap is typically 0.6 to 1.1 eV too narrow, and can close.", "With spin–orbit coupling a gap in r²SCAN+rVV10 is usually too narrow, so it needn't be nearer the real one than the gap without."], "structure": {"cell": {"a": 15.866, "b": 4.638, "c": 10.136, "beta": 123.75}, "sites": [["Ag", "4i", 0.3076, 0, 0.6138], ["Ba", "2a", 0, 0, 0], ["Ba", "4i", 0.3663, 0, 0.2836], ["Te", "4i", 0.0848, 0, 0.4021], ["Te", "4i", 0.3202, 0, 0.9065]], "relaxed_in": "r²SCAN+rVV10", "starting_structure": "a calculated one from the Alexandria database"}, "values": {"r²SCAN_gap_without_the_coupling_eV": 1.69, "r²SCAN_gap_with_the_coupling_eV": 1.47, "valence_top_at": "Γ", "conduction_bottom_at": "zone-boundary point k = (1, 0, 0)", "valence_spin_splitting_meV": 0, "valence_spin_splitting_coefficient_α_eV_Å": 0, "conduction_spin_splitting_meV": 0, "conduction_spin_splitting_coefficient_α_eV_Å": 0}, "ground_state": {"method": "r²SCAN+rVV10", "program": "dft", "energy_above_hull_meV_per_atom": 32, "magnetic_order": "none"}, "notes_on_the_results": {"notes": ["Without the coupling, the valence edge at Γ has three levels within 190 meV. With it, the second pair of levels there lies 108 meV lower than the first, and the third 776 meV lower. The closest fit to one threefold level has a split-off energy of 706 meV. That doesn't count as a value, since without the coupling another level lies 683 meV lower, and the coupling here may be strong enough to mingle the two.", "Without the coupling, the conduction edge isn't a threefold level that lies clear of the other bands, so it gets no split-off energy."]}, "run_times": {"this_property": ["r²SCAN single point, 2 runs (9 atoms): 12 s (36 k-points) and 19 s (135 k-points) on 4 vCPUs (AMD EPYC).", "r²SCAN single point with band energies (9 atoms, 36 k-points, bands at 86 k-points): 11 s on 16 vCPUs (AMD EPYC).", "r²SCAN single point with band energies (9 atoms, 36 k-points, bands at 27 k-points): 18 s on 4 vCPUs (AMD EPYC).", "r²SCAN+SOC single point with band energies (9 atoms, 36 k-points, with a search for the band edges over many further k-points): 23 s on 16 vCPUs (AMD EPYC).", "Together these used 12 vCPU-minutes."]}}